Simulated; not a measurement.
{"material": "amorphous Si₈₉Al₁₁ oxide", "nominal_atomic_percent": {"Al": 3.74, "O": 66.04, "Si": 30.22}, "how_its_cells_were_made": "The learned potential PET-MAD-S 1.6 cooled 6 melts of about 101 atoms (starting temperature 3900 to 4500 K) at 85 to 99 K/ps, with its pressure corrected to DFT's, to 45% of their starting temperature, and then to 300 K in a few ps. VASP, in r²SCAN+rVV10 without spin, then relaxed each glass's atoms and volume at 0 K. Springs kept the hot anions from pairing. So fast a quench leaves more disorder than a real glass has, and the composition may really crystallise or unmix.", "cell": "Number 6 of 6. One cell's values scatter about the glass's.", "atoms_in_the_cell": {"Al": 2, "O": 65, "Si": 31}, "structure": {"method": "A learned potential's quench, last relaxed in r²SCAN+rVV10 by our DFT code.", "cubic_cell_side_angstrom": 11.294, "positions_angstrom": {"Al": [[9.78, 8.23, 5.41], [10.03, 0.76, 7.3]], "O": [[9.88, 1.27, 2.97], [4.73, 9.42, 8.97], [8.4, 0.51, 7.85], [9.85, 6.18, 0.32], [4.0, 8.81, 1.99], [5.9, 1.28, 7.3], [11.09, 10.82, 7.92], [3.84, 0.12, 2.03], [0.34, 2.58, 4.49], [4.06, 2.16, 9.24], [2.06, 4.59, 7.09], [8.44, 8.9, 4.62], [2.23, 0.87, 5.27], [8.02, 7.93, 11.21], [4.01, 5.7, 5.52], [1.29, 6.18, 9.04], [4.08, 10.4, 5.85], [10.76, 7.13, 4.57], [8.27, 5.46, 5.28], [7.02, 3.48, 6.38], [7.2, 1.62, 2.88], [2.24, 2.0, 2.84], [1.72, 10.01, 1.22], [8.62, 1.31, 0.7], [1.14, 3.62, 9.43], [10.46, 8.96, 0.43], [7.35, 5.41, 10.68], [8.24, 10.59, 2.52], [9.87, 0.92, 5.58], [4.47, 3.46, 6.98], [6.09, 3.83, 9.07], [1.53, 9.75, 6.22], [1.26, 7.75, 11.14], [6.26, 6.01, 6.77], [8.45, 3.14, 10.07], [8.22, 4.98, 8.11], [3.05, 2.09, 0.38], [5.4, 8.14, 5.43], [11.12, 5.51, 2.48], [0.74, 7.99, 2.39], [6.62, 8.61, 2.56], [10.93, 2.14, 7.9], [3.55, 4.73, 9.14], [3.9, 11.24, 10.52], [5.39, 2.08, 4.81], [10.54, 8.54, 6.88], [6.48, 10.08, 7.0], [9.98, 3.6, 0.89], [9.46, 7.63, 2.34], [3.37, 7.48, 9.94], [4.8, 2.57, 2.31], [2.47, 10.0, 3.78], [6.31, 10.38, 4.4], [6.42, 11.25, 9.46], [6.04, 7.23, 9.44], [8.61, 5.08, 2.53], [2.82, 3.42, 4.88], [6.64, 4.03, 3.69], [9.13, 3.24, 4.41], [5.68, 7.1, 0.73], [1.7, 1.11, 9.53], [10.72, 1.82, 10.49], [4.16, 7.3, 7.54], [5.73, 9.66, 0.2], [1.3, 8.75, 8.64]], "Si": [[1.95, 4.78, 8.71], [3.26, 4.38, 6.05], [4.6, 7.83, 8.99], [0.44, 2.14, 9.27], [0.45, 9.48, 7.43], [6.89, 0.1, 7.91], [7.5, 5.01, 6.65], [7.46, 9.59, 3.54], [5.5, 8.58, 1.4], [0.72, 8.75, 0.96], [4.56, 3.56, 8.75], [3.49, 1.7, 1.88], [5.78, 2.49, 6.3], [1.88, 2.18, 4.39], [9.42, 2.45, 11.18], [10.13, 1.97, 4.42], [9.41, 7.73, 0.7], [8.2, 4.46, 3.95], [2.99, 10.05, 2.26], [4.97, 6.82, 6.24], [8.5, 0.86, 2.25], [6.01, 2.57, 3.37], [6.78, 6.91, 10.85], [10.87, 7.05, 3.0], [5.23, 10.41, 10.15], [7.58, 4.35, 9.49], [2.56, 10.56, 5.3], [9.89, 5.06, 1.52], [5.56, 9.76, 5.7], [1.78, 7.6, 9.64], [3.11, 1.31, 10.25]]}}, "density": {"method": "The volume that VASP's r²SCAN+rVV10 gave after the learned potential's quench.", "known_error": "It was 4% from the measured density (root mean square) in 45 oxide glasses and dense films.", "g_per_cm3": 2.26}, "thermal_conductivity": {"method": "Calculated by the harmonic theory of Allen and Feldman, in r²SCAN+rVV10 without spin, by our plane-wave PAW DFT code. That relaxed the cell's atoms again at its volume, to 0.003 eV/Å, and found its force constants by perturbation theory, at 500 eV and Γ. They were interpolated to 4×4×4 wavevectors, with the long-ranged forces of the Born charges. A mode's diffusivity sums its couplings to the others by the heat flux, and we gave that sum's delta function a Gaussian's standard deviation of 1.5 meV, which is four spacings of the lower half of the modes. The modes have Bose–Einstein statistics, and the structure is frozen at every temperature. Anharmonicity, the long free paths of sound waves, any electrons' heat and a film's interfaces are left out.", "known_error": "It usually reads low, and it failed its check on films. For about 55 bulk oxide glasses at room temperature, it gave a median 0.8 of the measured value, and 0.65 to 1.1 for eight in ten. About a quarter of those were measured as diffusivities, which we multiplied by our own heat capacities. For 19 oxide and nitride films the median was 0.8 too, but that range was 0.5 to 1.6, and it predicted the changes between one laboratory's films no better than assuming none. In–Zn and In–Ga–Zn oxides read 0.45 to 0.75, and no oxide of Hf or Zr could be checked. Other temperatures are nearly unchecked, and the cold values can be much lower still, as Si₃N₄'s was at 100 K.", "at_300_k_w_per_m_k": 0.963, "along_x_y_and_z_at_300_k_w_per_m_k": [1.06, 0.826, 1.0], "by_temperature_w_per_m_k": {"100 K": 0.462, "150 K": 0.656, "200 K": 0.791, "250 K": 0.889, "300 K": 0.963, "400 K": 1.07, "500 K": 1.13, "600 K": 1.17}}, "dielectric_response": {"method": "Perturbation theory in r²SCAN+rVV10 by our DFT code, on a shifted 2×2×2 mesh, with the ions' part from the harmonic modes at Γ. One soft mode can dominate that part in a cell.", "known_error": "These weren't themselves checked against measurements. In 356 oxide cells both constants were a median 2% above those of a method in VASP, whose static constant erred by about 25% against measured oxides. That one was 1.6 to 1.8 times too high for five of nine films with much La or Zr, and only 0.4 to 0.6 of the four highest measured constants, those of Nb₂O₅, SrTa₂O₆, LaLuO₃ and a bismuth borate.", "electronic_dielectric_constant": 2.18, "static_dielectric_constant": 3.91, "mean_born_charges_e": {"Al": 2.6, "O": -1.61, "Si": 3.2}}, "run_times": ["r²SCAN+rVV10 relaxation, perturbation theory with a field and Allen–Feldman sums in our DFT code (98 atoms): 385 s on 16 vCPUs (AMD EPYC)."]}